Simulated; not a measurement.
{"formula": "BaCrO4", "space_group": "Pnma", "property": "spin–orbit splittings at the band edges", "method": {"name": "r²SCAN with spin–orbit coupling", "program": "dft", "known_error": "In our tests on 11 semiconductors with no atom heavier than tellurium, r²SCAN's split-off energies were typically 5% under the measured ones (in Carrier and Wei, arXiv:cond-mat/0403409), while its gaps are usually too narrow, and its spin splittings have had only one test against measurement (Sakano et al., arXiv:1205.3005)."}, "notes": ["The bands, and so the gap, were made self-consistent with spin–orbit coupling, with no atom moved.", "The crystal has an inversion, which with time reversal keeps every level twofold, so no band's spins are split.", "Coordinates of k are in the reciprocal axes of the conventional cell.", "The remaining notes are on the crystal's structure and ground state.", "In a chromate or an alkali metal's vanadate, the gap in r²SCAN can be too wide, as four were by 15 to 23% in our tests."], "values": {"r²SCAN_gap_without_the_coupling_eV": 3.23, "r²SCAN_gap_with_the_coupling_eV": 3.23, "valence_top_at": "zone-boundary point k = (0.5, 0, 0.5)", "conduction_bottom_at": "near k = (0, 0, 0.08)", "valence_spin_splitting_meV": 0, "valence_spin_splitting_coefficient_α_eV_Å": 0, "conduction_spin_splitting_meV": 0, "conduction_spin_splitting_coefficient_α_eV_Å": 0}, "measured": ["Measured: band gap 2.6 eV.", "Measured: band gap 2.63 eV."], "structure": {"cell": {"a": 9.103, "b": 5.534, "c": 7.336}, "sites": [["Ba", "4c", 0.1836, 0.25, 0.1557], ["Cr", "4c", 0.0579, 0.25, 0.6939], ["O", "4c", 0.1822, 0.25, 0.5333], ["O", "4c", 0.3907, 0.25, 0.8855], ["O", "8d", 0.0816, 0.0092, 0.8222]], "relaxed_in": "r²SCAN", "starting_structure": "a calculated one from the Materials Project"}, "ground_state": {"method": "r²SCAN", "program": "dft", "energy_above_hull_meV_per_atom": 0, "magnetic_order": "none"}, "notes_on_the_results": {"notes": ["Without the coupling, neither edge is a threefold level that lies clear of the other bands, so no split-off energy is given.", "The remaining notes are on the crystal's structure and ground state.", "The crystal's relaxation began in space group P2_12_12_1 with 24 atoms in the primitive cell, and ended within 0.03 Å of the higher symmetry of space group Pnma."]}, "run_times": {"this_property": ["r²SCAN+SOC single point with band energies (24 atoms, 24 k-points, with a search for the band edges over many further k-points): 22 s on 16 vCPUs (AMD EPYC)."]}}